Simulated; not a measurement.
{"formula": "PdPS", "space_group": "Pbcn", "property": "relaxed structure and formation energy", "method": {"name": "r²SCAN+rVV10", "program": "dft", "known_error": "On layered crystals in our tests, it missed measured formation enthalpies by 0.08 eV per atom and volumes by 1.9% on average. Its competing phases and elements may have used any of our builds. Put on one zero, their energies agreed within 0.13 meV per atom in nine of ten, but about one magnetic run in fifty ended in another state."}, "notes": ["A learned potential took the relaxation's first steps, and DFT finished it. No distortion of lower symmetry was looked for, except any that an order of spins or orbitals brings, so the crystal may be unstable against one.", "The hull is built from a list of measured and predicted phases of these elements, in the same method. Most of those were relaxed by a learned potential and then loosely by DFT, which in a few left the potential's cell as it was.", "In our tests the cohesive energies of 22 transition metals missed by 0.4 eV per atom on average, and a compound carries its elements' errors in proportion."], "caution": "Some of these results are doubtful; see the notes after them.", "structure": {"cell": {"a": 13.397, "b": 5.686, "c": 5.705}, "sites": [["Pd", "8d", 0.1128, 0.2468, 0.1588], ["P", "8d", 0.0815, 0.1305, 0.7811], ["S", "8d", 0.1525, 0.364, 0.5455]], "relaxed_in": "r²SCAN+rVV10", "before_relaxation": {"source": "a calculated one from the Materials Project", "space_group": "Pbcn", "cell": {"a": 13.834, "b": 5.684, "c": 5.708}, "sites": [["Pd", "8d", 0.1093, 0.2471, 0.1584], ["P", "8d", 0.0792, 0.1312, 0.7799], ["S", "8d", 0.1488, 0.3631, 0.5454]]}}, "values": {"formation_energy_eV_per_atom": -0.506, "energy_above_hull_meV_per_atom": 0, "cohesive_energy_eV_per_atom": 4.2, "band_gap_eV": 1.03, "gap_is_direct": false, "least_direct_gap_eV": 1.21, "density_g_per_cm3": 5.18, "volume_Å3_per_atom": 18.11, "magnetic_order": "none", "dimensions_of_bonding": 2, "is_polar": false, "nearest_neighbours_Å": {"P–S": 2.12, "Pd–P": 2.29}, "neighbours": {"Pd": "2 P at 2.29 Å, 3 S (2 at 2.37 and 1 at 3.27 Å) and 1 Pd at 3.20 Å [PdP₂S₂ square, angles 87 to 93°; 2 more S at 3.57 to 3.60 Å]", "P": "1 S at 2.12 Å, 1 P at 2.21 Å and 2 Pd at 2.29 Å", "S": "1 P at 2.12 Å and 3 Pd (2 at 2.37 and 1 at 3.27 Å)"}, "lowest_mixture_of_other_formulas": [{"formula": "PdP2", "space_group": "C2/c", "share_of_atoms": 0.417, "formation_energy_eV_per_atom": -0.493, "structure_is_from": "the Materials Project"}, {"formula": "Pd3P2S8", "space_group": "P-3m1", "share_of_atoms": 0.361, "formation_energy_eV_per_atom": -0.377, "structure_is_from": "the Materials Project"}, {"formula": "PdS", "space_group": "P4_2/m", "share_of_atoms": 0.222, "formation_energy_eV_per_atom": -0.469, "structure_is_from": "the Materials Project"}], "energy_above_that_mixture_meV_per_atom": -60}, "measured": ["Measured: band gap 1.4 eV (single crystal, 300 to 450 K, thermal gap, twice the activation energy, resistivity vs temperature).", "Measured: band gap 1.45 eV.", "Measured: density 5.23 g/cm³ (PdPS type, 298 K, X-ray density).", "Measured: density 5.23 g/cm³ (single crystal, from lattice constants, X-ray diffraction).", "Measured: optical gap 1.38 eV (single crystal, 298 K, optical transmission)."], "notes_on_the_results": {"notes": ["Through its 3 S, Pd shares corners with 6 Pd (Pd–S–Pd 110 to 118°). That count leaves out P.", "The strongest bonds, judged by their lengths, form layers, and the shortest contact between those is Pd–S at 3.27 Å.", "The formation energy is relative to fcc Pd (ferromagnetic in r²SCAN+rVV10, unlike the real metal; the moments lower that metal by about 10 meV per Pd atom), black P (measured enthalpies usually start from red P or else from white P, which lies higher) and orthorhombic S₈.", "Learned potentials relaxed some other structures of this formula and put them higher, and DFT didn't calculate them, so one may still be lower.", "No moments survive from a start with parallel spins.", "The band gap is indirect, from a point near k = (0, 0.23, 0.17) to a point near k = (0.44, 0.5, 0.43). The least direct gap lies at a point near k = (0.42, 0.46, 0.38). Here k is in the reciprocal axes of the conventional cell.", "At its size, the gap in r²SCAN+rVV10 is typically 20 to 40% too narrow, by our tests, and can be under half the real one."]}, "run_times": {"relaxation_and_ground_state": ["r²SCAN+rVV10 single point (24 atoms, 24 k-points, spin-polarised): 36 s on 4 vCPUs (Intel Xeon Platinum 8175M).", "r²SCAN+rVV10 relaxation (24 atoms, 24 k-points, 8 steps): 42 s on 4 vCPUs (Intel Xeon 6975P-C).", "r²SCAN+rVV10 relaxation (24 atoms, 100 k-points, 2 steps): 14 s on 16 vCPUs (Intel Xeon).", "r²SCAN+rVV10 single point with band energies, 2 runs (24 atoms, 24 k-points): 8 s (bands at 41 k-points) and 28 s (bands at 73 k-points) on 16 vCPUs (AMD EPYC).", "r²SCAN+rVV10 single point with band energies, 2 runs (24 atoms, 24 k-points): 35 s (bands at 31 k-points) and 43 s (bands at 62 k-points) on 4 vCPUs (Intel Xeon).", "Together these used 24 vCPU-minutes."]}}